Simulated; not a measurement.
{"film": "amorphous In–Ga oxide (In:Ga = 1:2)", "defect": "an oxygen vacancy", "method": "Plane-wave PAW DFT in VASP 6.6.1, with the potentials In_d, Ga_d_GW, Zn, O and H, at 450 eV, in a periodic amorphous cell of about 72 metal atoms, made self-consistent at the one k-point (¼, ¼, ¼). Each run begins with a rough one in PBEsol, which in a charged cell gives a BRMIX warning, as it starts from neutral atoms. Every run is a single point at a structure that r²SCAN relaxed in our DFT code, in a cell that a learned potential had quenched. A defect's structure is a minimum from a search about one site. It needn't be the lowest there, nor its charge the stable one. The cell has one defect for about 100 O, and a uniform background cancels any charge. Its O are matched to the perfect film's by the least movement, which also names any vacant site, and a distance from the defect is from the nearest of that site and its H. The O K edge is the absorption of X-rays by one O's 1s electron, in the dipole approximation, as the mean of three polarisations. The cell is made self-consistent, without spin, with a whole 1s electron or half of one taken from that O and from the cell, in the meta-GGA r²SCAN or LAK. With that density held, the empty levels are found at four special k-points. A line's energy is its level, plus the cost in total energy of the whole hole in the same functional, plus one constant for each method, which puts crystalline ZnO's highest peak at 537.6 eV, the median of seven published spectra, which span 1.1 eV. Lines are Gaussians, 1 eV wide at half height, and there are no vibrations or excitations of a second electron. Everything is for 528 to 548 eV. The edge is where the cross-section first reaches 0.25 Mb, the mean energy is weighted by it, and a peak is a maximum that stands out by 3% of the highest. An initial-state shift is the depth of r²SCAN's 1s level with no hole, less the mean in the perfect cell. For that, the levels of the half of the atoms that lie furthest from the defect are aligned with the perfect cell's. The O is the hydroxyl's, or at a vacancy the one within 4 Å whose level the vacancy changes most, up or down. It's compared with the O at the same site of the perfect film. A film's spectrum would be the mean over all its O. In, Ga and Zn count as bonded to O within 2.65, 2.35 and 2.5 Å, and to H within 2.45, 2.2 and 2.25, and H to O within 1.3.", "film's_making": "The film is modelled by 8 cubic, periodic and stoichiometric cells of 180 atoms, with no surface and no hydrogen of their own. A learned potential cooled each from a melt, at 10 K/ps from 1,900 to 700 K, at no pressure. r²SCAN relaxed the cells to zero pressure, though a cube keeps a shear stress of about 1 GPa, and aged them: it put a vacancy (neutral, and +2) or a proton at each O, or a hydride beside each metal atom, relaxed, undid that and relaxed again, and kept any form that was over 0.04 eV lower with no O–O or metal–metal bond. A wider search can still find lower ones. A sputtered or ALD film isn't made so, and its structure may differ.", "known_errors": "At three sites in r²SCAN with a whole hole, a 3×3×3 mesh in place of the four k-points changed the cross-section by 1% on average, and moved the edge and peaks by at most 0.1 eV, though a faint peak can come or go. No larger cell was tried, and no second code has repeated a spectrum.", "lab_check": "Six measured peaks of crystalline β-Ga₂O₃, In₂O₃ and Mg(OH)₂ were compared with our nearest ones. On the scale that we had fixed beforehand, from the highest peaks of ZnO and MgO, r²SCAN's with a whole hole were 1.0 eV off on average, or 30% of the peaks' spacing, which misses our bar of 15%. That matched different peaks of MgO, so after seeing the spectra we set the scale here on ZnO alone. On it the miss is 0.5 eV (15%) with a whole hole in either functional, which is no fresh test. Half a hole does as well on the oxides, but gives no separate first peak in the hydroxide. The heights weren't checked, and we found no measured spectrum of a film like these or of a defect.", "series": "O K edges: oxygen vacancies in amorphous In–Ga oxide (In:Ga = 1:2)", "cell": {"name": "cell 3, site 99", "atoms_with_no_defect": "In24 Ga48 O108", "side_Å": 12.97, "film's_density_g/cm³": 5.82}, "charge": "0", "metals_about_the_vacant_site_in_the_perfect_film": "Ga3", "atoms_within_4_Å_of_the_defect_or_described_below,_by_their_numbers_in_this_cell,_xyz_in_Å": "the vacant site: 0.00 0.00 0.00; Ga 30: 0.47 1.45 -0.09; Ga 62: 1.11 -1.13 -0.43; O 72: -1.49 1.15 -0.25; Ga 59: -2.37 0.33 1.10; O 173: -1.23 -0.42 2.35; O 78: 0.25 -2.03 -1.89; O 168: 0.23 2.35 1.56; O 156: 0.28 2.70 -1.53; In 3: 0.49 0.86 2.96; O 138: 2.97 -0.73 -0.84; O 75: 2.35 -0.02 2.16; O 132: 1.52 -2.82 0.44; O 152: 2.50 2.04 0.07; O 109: -1.52 -2.96 0.19; O 136: -0.61 0.73 -3.20; Ga 61: 3.28 0.42 0.60; In 7: -1.76 2.04 -2.08; Ga 58: -1.47 -2.84 -1.67; O 139: -3.48 -0.96 0.30", "O": "atom 156", "is": "the most changed O within 4 Å", "neighbours_(and_how_many_O_each_metal_has)": "Ga at 1.80 Å (4 O), Ga at 1.92 Å (4 O), In at 2.22 Å (6 O)", "from_the_defect_Å": 3.12, "in_the_perfect_film": "Ga at 1.81 Å (4 O), Ga at 1.83 Å (4 O), In at 2.21 Å (5 O)", "moved_from_there_Å": 0.13, "initial-state_shift_in_r²SCAN_eV": -0.08, "of_which_the_change_from_the_perfect_film_eV": -0.54, "absorption_in_the_perfect_film": {"cross-section_in_Mb_at_every_0.5_eV_from_528_eV": {"r²SCAN, whole hole": "0.00 0.00 0.00 0.00 0.00 0.00 0.00 0.01 0.05 0.14 0.32 0.65 1.07 1.26 1.25 1.20 1.10 0.90 0.71 0.65 0.68 0.67 0.62 0.65 0.63 0.55 0.48 0.41 0.36 0.34 0.33 0.29 0.26 0.28 0.31 0.31 0.32 0.36 0.42 0.45 0.43", "r²SCAN, half a hole": "0.00 0.00 0.00 0.00 0.00 0.00 0.01 0.02 0.07 0.14 0.27 0.47 0.70 0.93 1.20 1.31 1.27 1.14 0.99 0.92 0.91 0.84 0.83 0.86 0.83 0.78 0.67 0.56 0.49 0.47 0.39 0.33 0.32 0.34 0.34 0.34 0.37 0.44 0.51 0.50 0.45", "LAK, whole hole": "0.00 0.00 0.00 0.00 0.00 0.00 0.00 0.02 0.06 0.15 0.33 0.69 1.10 1.25 1.23 1.20 1.08 0.84 0.65 0.61 0.64 0.63 0.59 0.62 0.60 0.53 0.46 0.40 0.35 0.33 0.33 0.29 0.26 0.27 0.30 0.31 0.31 0.35 0.41 0.44 0.42"}, "peaks_in_eV_(and_Mb)": {"r²SCAN, whole hole": "534.6 (1.27)", "r²SCAN, half a hole": "535.5 (1.31), 539.4 (0.86), 547.2 (0.51)", "LAK, whole hole": "534.5 (1.25), 539.6 (0.63)"}, "edge_eV": {"r²SCAN, whole hole": 532.85, "r²SCAN, half a hole": 532.93, "LAK, whole hole": 532.82}, "mean_energy_eV": {"r²SCAN, whole hole": 538.65, "r²SCAN, half a hole": 539.06, "LAK, whole hole": 538.6}}, "absorption_with_the_defect": {"cross-section_in_Mb_at_every_0.5_eV_from_528_eV": {"r²SCAN, whole hole": "0.00 0.00 0.00 0.00 0.00 0.00 0.03 0.08 0.15 0.28 0.58 1.01 1.21 1.10 0.75 0.61 0.68 0.68 0.64 0.72 0.84 0.82 0.82 0.80 0.66 0.53 0.49 0.46 0.41 0.36 0.30 0.28 0.30 0.31 0.29 0.30 0.36 0.42 0.46 0.44 0.41", "r²SCAN, half a hole": "0.00 0.00 0.00 0.00 0.00 0.02 0.04 0.08 0.15 0.27 0.50 0.78 1.09 1.21 0.94 0.71 0.73 0.70 0.67 0.78 0.91 1.01 1.13 1.10 0.87 0.71 0.67 0.61 0.54 0.44 0.37 0.38 0.38 0.34 0.32 0.37 0.44 0.49 0.49 0.46 0.45", "LAK, whole hole": "0.00 0.00 0.00 0.00 0.00 0.01 0.03 0.10 0.17 0.30 0.62 1.03 1.19 1.06 0.75 0.62 0.64 0.63 0.60 0.69 0.79 0.78 0.78 0.76 0.64 0.51 0.47 0.45 0.40 0.35 0.31 0.28 0.30 0.31 0.29 0.30 0.35 0.42 0.45 0.43 0.39"}, "peaks_in_eV_(and_Mb)": {"r²SCAN, whole hole": "534.1 (1.22), 536.2 (0.70), 538.1 (0.85), 547.1 (0.46)", "r²SCAN, half a hole": "534.4 (1.22), 539.2 (1.15), 546.7 (0.50)", "LAK, whole hole": "534.0 (1.19), 538.1 (0.80), 547.0 (0.45)"}, "edge_eV": {"r²SCAN, whole hole": 532.42, "r²SCAN, half a hole": 532.43, "LAK, whole hole": 532.35}, "mean_energy_eV": {"r²SCAN, whole hole": 538.71, "r²SCAN, half a hole": 539.01, "LAK, whole hole": 538.67}}, "change_from_the_perfect_film_eV": {"edge": {"r²SCAN, whole hole": -0.43, "r²SCAN, half a hole": -0.5, "LAK, whole hole": -0.47}, "mean energy": {"r²SCAN, whole hole": 0.06, "r²SCAN, half a hole": -0.05, "LAK, whole hole": 0.07}}, "run_times": ["r²SCAN ground state, with core levels and field gradients, in VASP, 2 runs (179 to 180 atoms): 896 to 1,068 s each on 16 vCPUs (AMD EPYC, Intel Xeon).", "r²SCAN single point with a core hole, and its absorption at that density, in VASP, 2 runs (179 to 180 atoms): 2,190 to 2,950 s each on 16 vCPUs (AMD EPYC).", "r²SCAN single point with half a core hole, and its absorption at that density, in VASP, 2 runs (179 to 180 atoms): 1,499 to 4,121 s each on 16 vCPUs (AMD EPYC).", "LAK single point with a core hole, and its absorption at that density, in VASP, 2 runs (179 to 180 atoms): 2,124 to 2,516 s each on 16 vCPUs (Intel Xeon).", "LAK ground state, with core levels and field gradients, in VASP, 2 runs (179 to 180 atoms): 931 to 976 s each on 16 vCPUs (AMD EPYC, Intel Xeon)."]}